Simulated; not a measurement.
{"material": "amorphous Co₅₇P₂₅Ta₁₈", "nominal_atomic_percent": {"Co": 57.0, "P": 25.0, "Ta": 18.0}, "how_its_cells_were_made": "The learned potential PET-OMat-S 1.0 cooled 4 melts of about 100 atoms (starting temperature 1800 to 2300 K) at 20 to 26 K/ps, with its pressure corrected to DFT's, to 45% of their starting temperature, and then to 300 K in a few ps. VASP, in r²SCAN at one k-point, with collinear spin from a ferromagnetic start, then relaxed each glass's atoms and volume at 0 K. So fast a quench leaves more disorder than a real glass has, and the composition may really crystallise or unmix.", "cell": "Number 1 of 4. One cell's values scatter about the glass's.", "atoms_in_the_cell": {"Co": 57, "P": 25, "Ta": 18}, "structure": {"method": "A learned potential's quench, relaxed in r²SCAN by VASP.", "cubic_cell_side_angstrom": 10.624, "positions_angstrom": {"Co": [[1.56, 2.45, 4.63], [10.37, 4.04, 6.75], [4.77, 2.48, 1.28], [7.65, 4.36, 3.4], [9.41, 7.06, 8.94], [4.08, 6.62, 5.8], [4.07, 5.42, 1.52], [6.88, 0.75, 7.64], [5.13, 5.32, 3.9], [9.52, 4.98, 1.67], [5.77, 1.78, 9.63], [5.45, 7.72, 3.91], [2.61, 9.53, 9.59], [1.83, 0.08, 7.32], [3.49, 8.98, 2.72], [6.79, 5.98, 1.44], [0.47, 6.27, 3.85], [5.34, 4.97, 7.28], [9.57, 6.44, 6.11], [8.36, 9.38, 8.28], [2.25, 2.7, 0.82], [1.5, 4.97, 1.83], [0.15, 0.41, 1.85], [7.06, 1.14, 0.99], [6.88, 8.51, 1.89], [4.45, 5.67, 9.67], [3.57, 3.08, 9.43], [8.56, 9.91, 0.57], [4.12, 2.08, 4.98], [4.33, 0.3, 6.63], [5.48, 7.26, 7.87], [8.61, 2.47, 5.12], [10.3, 0.31, 8.35], [0.39, 5.96, 10.37], [6.27, 3.59, 5.37], [7.77, 0.2, 4.6], [3.63, 0.77, 0.13], [1.5, 7.46, 8.68], [10.46, 2.88, 0.33], [0.96, 8.68, 2.65], [2.05, 4.79, 5.39], [4.72, 9.13, 0.58], [9.0, 7.52, 0.98], [1.47, 6.96, 6.09], [5.01, 2.56, 7.38], [5.27, 10.44, 4.11], [1.56, 1.47, 9.39], [5.08, 9.86, 8.8], [10.54, 1.63, 6.35], [1.18, 4.0, 8.98], [8.43, 1.69, 9.54], [9.31, 4.33, 9.23], [8.7, 8.75, 5.66], [9.14, 2.59, 2.4], [7.07, 5.57, 8.91], [9.11, 9.16, 2.95], [1.83, 9.27, 4.97]], "P": [[8.39, 5.83, 10.53], [3.59, 0.9, 8.57], [3.96, 8.85, 4.9], [6.98, 10.5, 9.73], [10.29, 2.53, 8.38], [2.43, 0.67, 5.38], [4.13, 4.22, 5.64], [2.56, 4.78, 10.53], [6.12, 1.35, 5.68], [7.19, 8.83, 4.1], [5.75, 4.18, 2.18], [0.29, 6.84, 1.77], [0.28, 5.84, 7.87], [7.84, 7.45, 7.51], [4.97, 7.37, 1.83], [8.51, 0.54, 2.51], [10.17, 0.72, 10.41], [10.57, 8.15, 4.73], [8.43, 4.62, 5.51], [4.2, 7.89, 9.47], [2.12, 9.89, 1.12], [5.19, 0.27, 1.87], [8.83, 0.21, 6.62], [5.65, 3.9, 9.18], [0.84, 2.48, 2.48]], "Ta": [[6.7, 6.33, 5.68], [6.89, 8.0, 10.0], [7.62, 3.21, 7.57], [2.88, 0.88, 2.87], [6.5, 2.03, 3.26], [7.48, 3.51, 0.44], [2.9, 5.52, 7.8], [0.11, 8.81, 7.28], [6.14, 9.19, 6.43], [3.17, 8.56, 7.23], [0.15, 8.86, 10.42], [10.41, 4.03, 4.1], [2.88, 6.7, 3.6], [10.48, 0.25, 4.4], [3.15, 3.71, 3.2], [2.26, 2.68, 7.05], [2.58, 7.32, 0.66], [8.52, 6.72, 3.41]]}}, "density": {"method": "The volume that VASP's r²SCAN gave after the learned potential's quench.", "known_error": "Against 31 measured amorphous metals it was 3% high on average, and its root-mean-square error in a change was 9%.", "g_per_cm3": 10.2}}